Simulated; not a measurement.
{"formula": "MgV2O6", "space_group": "Amm2", "property": "elastic stiffness", "method": {"name": "r²SCAN, from the stresses under strains of about 1% with the atoms relaxed, at 0 K", "program": "dft", "known_error": "In our tests of r²SCAN on semiconductors and insulators without moments, the bulk modulus was typically 6% from the measured one (167 crystals), and the shear modulus 4%, mostly too high (57)."}, "notes": ["The constants are the independent ones, in Voigt's notation, with x along a and y in the plane of a and b.", "The first three moduli are a polycrystal's, as Hill's means of Reuss's and Voigt's bounds, and they give the sound speeds and the Debye temperature. The hydrostatic bulk modulus is a single crystal's, in the limit of zero pressure. The minimum conductivity is Cahill's estimate of what vibrations alone would carry in the same solid fully disordered, at high temperature, and isn't the crystal's.", "An elastically stable crystal can still have unstable vibrations.", "The remaining notes are on the crystal's structure and ground state.", "In our tests on thirteen oxides of pentavalent V, the gap in r²SCAN was from 13% narrower than the measured one to 30% wider, and more often wider."], "caution": "Some of these results are doubtful; see the notes after them.", "values": {"bulk_modulus_GPa": 67.5, "shear_modulus_GPa": 21.0, "young_modulus_GPa": 57.1, "poisson_ratio": 0.36, "elastically_stable": true, "elastic_constants_GPa": {"C11": 216, "C12": 30.2, "C13": 24.3, "C22": 137, "C23": 51.2, "C33": 79.8, "C44": 8.9, "C55": 5.8, "C66": 21.4}, "density_g_per_cm3": 2.77, "hydrostatic_bulk_modulus_GPa": 63.3, "bulk_modulus_bounds_GPa": [63.3, 71.6], "shear_modulus_bounds_GPa": [13.0, 29.0], "universal_anisotropy_index": 6.3, "bulk_over_shear_modulus": 3.21, "young_moduli_along_x_y_z_GPa": [206, 104, 59.9], "linear_compressibilities_along_x_y_z_per_TPa": [3.13, 2.99, 9.66], "longitudinal_sound_speed_km_per_s": 5.87, "transverse_sound_speed_km_per_s": 2.76, "mean_sound_speed_km_per_s": 3.1, "debye_temperature_K": 376, "minimum_lattice_thermal_conductivity_W_per_m_K": 1.0}, "structure": {"cell": {"a": 5.134, "b": 5.42, "c": 9.587}, "sites": [["Mg", "2a", 0, 0, 0], ["V", "2a", 0, 0, 0.3756], ["V", "2b", 0.5, 0, 0.4986], ["O", "2a", 0, 0, 0.205], ["O", "2b", 0.5, 0, 0.6624], ["O", "8f", 0.2426, 0.2228, 0.44]], "relaxed_in": "r²SCAN", "starting_structure": "a calculated one from the Materials Project"}, "ground_state": {"method": "r²SCAN", "program": "dft", "energy_above_hull_meV_per_atom": 81, "magnetic_order": "none"}, "notes_on_the_results": {"notes": ["The crystal is so anisotropic that its polycrystal's shear modulus, and what follows from that, is only a rough guide.", "The remaining notes are on the crystal's structure and ground state.", "The crystal lies 81 meV per atom above another structure of this formula, one built by analogy with a form of NiV₂O₆, in space group C2/c.", "Another structure of this formula, a measured one (COD 1522587) in space group C2/m, lies 68 meV per atom below the crystal."]}, "run_times": {"this_property": ["r²SCAN relaxation in a fixed cell for the elastic constants, 6 runs (9 atoms, 128 k-points): from 9 s (5 steps) to 13 s (7 steps) on 16 vCPUs (AMD EPYC), summing to 68 s.", "r²SCAN relaxation in a fixed cell for the elastic constants (9 atoms, 128 k-points, 2 steps): 15 s on 4 vCPUs (AMD EPYC).", "Together these used 19 vCPU-minutes."]}}